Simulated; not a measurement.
{"series": "Ni adatoms on Ni(111), under strain", "what_changes": "the biaxial strain", "about": "These values are gathered from the members' own records, and the series may have further members that aren't given here. A pair of members is compared in the methods that have both. The methods disagree on it if two put it in opposite orders, each by more than any stated margin, and it's otherwise too close to tell if one is within that margin. Signs are counted likewise. A percentage is null where the mean size is within the margin. Agreement between methods doesn't show that they're right.", "quantities": [{"quantity": "barrier for hopping, in the easiest direction, in eV", "methods_and_checks": [{"for": ["3% of biaxial compression", "1.5% of biaxial compression", "1.5% of biaxial tension", "3% of biaxial tension"], "about": "Plane-wave PAW in the DFT code. Sites and paths were searched on a learned potential that was corrected to each member's first method, and were converged in every semilocal one, while any hybrid's values are single points. A barrier for hopping is the highest saddle on the lowest route that was found from the adatom's lowest site to a copy of it, less that site's energy. On flat faces, mostly of metals, r²SCAN+rVV10's barriers have a median error of 26% against 87 measurements, which misses our mark of 20%. No strained, capped, alloyed or partly covered metal was among them."}, {"for": ["no strain"], "about": "Plane-wave PAW in the DFT code. Sites and paths were searched on a learned potential that was corrected to each member's first method, and were converged in every semilocal one, while any hybrid's values are single points. A barrier for hopping is the highest saddle on the lowest route that was found from the adatom's lowest site to a copy of it, less that site's energy. On flat faces, mostly of metals, r²SCAN+rVV10's barriers have a median error of 26% against 87 measurements, which misses our mark of 20%."}], "members": [{"member": "3% of biaxial compression", "RPBE": 0.081, "r²SCAN+rVV10": 0.098}, {"member": "1.5% of biaxial compression", "RPBE": 0.091, "r²SCAN+rVV10": 0.096}, {"member": "no strain", "RPBE": 0.096, "r²SCAN+rVV10": 0.096}, {"member": "1.5% of biaxial tension", "RPBE": 0.094, "r²SCAN+rVV10": 0.093}, {"member": "3% of biaxial tension", "RPBE": 0.095, "r²SCAN+rVV10": 0.089}], "agreement": {"margin": 0.02, "r²SCAN+rVV10 against RPBE": {"on_each_member's_sign": {"agree": 5, "disagree": 0}, "on_each_pair's_order": {"agree": 0, "disagree": 0, "too_close_to_tell": 10}, "mean_difference": 0.003, "mean_absolute_difference_as_percent_of_the_mean_size": 6.3, "mean_absolute_difference_in_changes_between_members_as_percent_of_their_mean_size": null}}}, {"quantity": "adsorption energy, in eV", "methods_and_checks": ["Plane-wave PAW in the DFT code. Sites and paths were searched on a learned potential that was corrected to each member's first method, and were converged in every semilocal one, while any hybrid's values are single points. An adsorption energy is from the clean slab and the free atom, and is negative where the atom binds. Against 26 measured adsorption energies of metal atoms, nearly all on metals, r²SCAN+rVV10's median error is 26% (0.53 eV; always guessing the measured median gives 15%), and it binds too strongly in 21. That misses our mark of 10%."], "members": [{"member": "3% of biaxial compression", "RPBE": -3.118, "r²SCAN+rVV10": -3.579}, {"member": "1.5% of biaxial compression", "RPBE": -3.116, "r²SCAN+rVV10": -3.593}, {"member": "no strain", "RPBE": -3.113, "r²SCAN+rVV10": -3.606}, {"member": "1.5% of biaxial tension", "RPBE": -3.114, "r²SCAN+rVV10": -3.602}, {"member": "3% of biaxial tension", "RPBE": -3.117, "r²SCAN+rVV10": -3.574}], "agreement": {"margin": 0.02, "r²SCAN+rVV10 against RPBE": {"on_each_member's_sign": {"agree": 5, "disagree": 0}, "on_each_pair's_order": {"agree": 0, "disagree": 0, "too_close_to_tell": 10}, "mean_difference": -0.475, "mean_absolute_difference_as_percent_of_the_mean_size": 15.3, "mean_absolute_difference_in_changes_between_members_as_percent_of_their_mean_size": null}}}]}